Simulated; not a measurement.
{"formula": "HfAl3", "space_group": "I4/mmm", "property": "relaxed structure and ground state", "method": {"name": "rVV10", "program": "VASP 6.6.1", "in_general": "The crystal is relaxed with density functional theory in VASP, a plane-wave PAW code, using rVV10, a nonlocal van der Waals functional, with spin. DFT starts from a learned potential's guess (PET-MAD or PET-OMat) where that lies near the starting structure, and from the starting structure too where the guess goes far. A few collinear magnetic orders are tried wherever a moment survives, and the relaxation keeps the starting symmetry unless such an order lowers it. All this is at 0 K, for perfectly ordered crystals, without zero-point energy, spin–orbit coupling or a Hubbard U. VASP gives the energies, forces and stresses, and our own optimiser moves the atoms and the cell, with the stress corrected for the finite cutoff."}, "values": {"volume_Å3_per_atom": 17.21, "density_g_per_cm3": 6.26, "formation_energy_eV_per_atom": -0.388, "band_gap_eV": 0.0, "magnetic_order": "none"}, "structure": {"cell": {"a": 4.001, "c": 17.195}, "sites": [["Hf", "4e", 0, 0, 0.1196], ["Al", "4c", 0, 0.5, 0], ["Al", "4d", 0, 0.5, 0.25], ["Al", "4e", 0, 0, 0.3751]], "relaxed_in": "rVV10", "starting_structure": "a calculated one from the Materials Project", "before_relaxation": {"space_group": "I4/mmm", "cell": {"a": 3.97, "c": 17.086}, "sites": [["Hf", "4e", 0, 0, 0.1194], ["Al", "4c", 0, 0.5, 0], ["Al", "4d", 0, 0.5, 0.25], ["Al", "4e", 0, 0, 0.3751]]}}, "notes_on_the_results": {"notes": ["Relaxed HfAl₃: space group I4/mmm, 8 atoms in the primitive cell, 17.21 Å³ per atom, 6.26 g/cm³", "Neighbours: Hf has 12 Al (4 at 2.83, 4 at 2.87 and 4 at 3.00 Å) [cuboctahedron]. Al1 has 8 Al (4 at 2.83 and 4 at 2.93 Å) and 4 Hf at 2.87 Å [cuboctahedron]. Al2 has 8 Al (4 at 2.83 and 4 at 2.94 Å) and 4 Hf at 3.00 Å [cuboctahedron]. Al3 has 4 Hf at 2.83 Å and 8 Al (4 at 2.93 and 4 at 2.94 Å) [cuboctahedron].", "Formation energy: −0.388 eV per atom, from hcp Hf (space group P6_3/mmc) and fcc Al (space group Fm-3m).", "Magnetism: no moments survive from a start with parallel spins.", "Band gap (rVV10): none, so it is a metal. The density of states at the Fermi level, averaged over about 0.1 eV, is 0.28 per eV per atom."]}, "run_times": {"this_calculation": ["The learned potential PET-MAD, first guess at the structure, which DFT may not use (8 atoms): 7 s on 4 vCPUs (AMD EPYC).", "VASP, rVV10 single point, 2 runs (8 atoms): 39 s (400 k-points) and 47 s (75 k-points, spin-polarised, light settings) on 16 vCPUs.", "The learned potential PET-OMat, finite-difference Hessian to precondition DFT's relaxation, 2 runs (8 atoms): 8 to 12 s each on 4 vCPUs (AMD EPYC).", "VASP, rVV10 relaxation, 2 runs (8 atoms): 66 s (144 k-points, 4 steps) and 94 s (400 k-points, 3 steps) on 16 vCPUs (AMD EPYC).", "VASP, rVV10 single point with band energies (8 atoms, 400 k-points, bands at 87 k-points): 94 s on 16 vCPUs (AMD EPYC).", "Together these used 92 vCPU-minutes."]}}